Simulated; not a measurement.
{"formula": "K3NpO4(O2)2", "space_group": "P2_1/c", "property": "Mössbauer parameters", "of": {"nucleus": "237Np"}, "method": {"name": "r²SCAN", "program": "dft", "known_error": "In our tests its isomer shifts missed 6 measured ones by 6 mm/s on average, of a range of 92."}, "notes": ["The parameters are for atoms at rest. They are calculated with harder PAW data than usual. Velocities are for the γ ray of 59.54 keV. The coupling is eQVzz, for the ground level's tabulated quadrupole moment Q of +3886 mb (Stone, IAEA, INDC(NDS)-0833, 2021).", "The isomer shift is against NpAl₂, from the density at the nucleus by a straight line that is fitted to the measured shifts of 6 sites. So few sites, of which only one is in a metal, make the known error itself unsure. The one of Np(VI) was missed by 16 mm/s when it was left out of the fit. We haven't compared this nucleus's calculated couplings with measured ones.", "Spin–orbit coupling is left out, which can move the gradients at and beside Np. In our tests it moved some heavy elements' by next to nothing, and Bi's in Bi₂Se₃ by over half.", "The gradients are those of the magnetic state, whose order, uneven filling of the orbitals or slight distortion can give a site a gradient or an asymmetry that the structure's symmetry forbids.", "The remaining notes are on the crystal's structure and ground state.", "Where the moments lie on non-metals, the gap in r²SCAN can be far narrower than a hybrid functional's.", "r²SCAN can choose the wrong magnetic order, or give one to a crystal that really has none."], "values": {"sites": {"Np": {"isomer_shift_mm_per_s": -73, "quadrupole_coupling_mm_per_s": null}}}, "structure": {"cell": {"a": 6.644, "b": 8.766, "c": 8.243, "beta": 119.41}, "sites": [["K", "2a", 0, 0, 0], ["K", "4e", 0.4286, 0.2242, 0.4299], ["Np", "2c", 0, 0, 0.5], ["O", "4e", 0.1088, 0.2016, 0.5527], ["O", "4e", 0.1731, 0.5339, 0.8796], ["O", "4e", 0.3185, 0.5776, 0.3001], ["O", "4e", 0.4849, 0.0228, 0.1806]], "relaxed_in": "r²SCAN", "starting_structure": "a calculated one from the Alexandria database"}, "ground_state": {"method": "r²SCAN", "program": "dft", "energy_above_hull_meV_per_atom": 55, "magnetic_order": "antiferromagnetic"}, "notes_on_the_results": {"notes": ["At Np the calculation gives a quadrupole coupling eQVzz of −122.57 mm/s, from Vzz = −62.6 at 81° to its shortest bond (to O) and η = 0.06, with Vzz in 10²¹ V/m².", "No quadrupole coupling is given as a value, since the f shell may be partly filled, and this calculation can't be relied on for which of its orbitals are filled.", "No hyperfine field is given, since at Np it usually comes mostly from the 5f electrons' orbital moment, which needs spin–orbit coupling."]}, "run_times": {"this_property": ["r²SCAN single point with electric field gradients (48 atoms, 54 k-points, spin-polarised, 800 eV cutoff): 9.3 min on 16 vCPUs (Intel Xeon)."]}}